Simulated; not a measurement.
{"formula": "Zn3CoO4", "space_group": "Pmn2_1", "property": "magnetic ground state among collinear orders", "method": {"name": "r²SCAN+U (U = 2.3 eV on Co)", "program": "dft", "known_error": "On oxides and halides with a U in our tests, it told rightly whether a magnet has a net moment or is an antiferromagnet in 158 of 184, missed measured ordered moments by 0.3 μB on average, and gave an order to 10 of 11 that really have none. Its competing phases and elements may have used any of our builds. Put on one zero, their energies agreed within 0.13 meV per atom in nine of ten, but about one magnetic run in fifty ended in another state."}, "notes": ["The moments are spins alone, and a site's is that within a sphere whose radius is about 0.4 of its atom's shortest bond.", "A label such as O1 counts that element's sites, in the structure's order.", "In our tests on oxides, the gap in r²SCAN with a U missed measured ones by 0.5 eV on average, and was about as often too wide as too narrow."], "caution": "Some of these results are doubtful; see the notes after them.", "values": {"magnetic_order": "antiferromagnetic", "kind_of_order_is_decided_in_this_method": true, "net_moment_μB_per_formula_unit": 0.0, "site_moments_μB": {"Co": [2.5, -2.5], "O1": [0.04, -0.04], "O2": [0.04, -0.04], "O3": [0.05, -0.05]}, "list_of_orders": [{"order": "the ground state's order (spins opposed in half of the Co–Co pairs at 4.56 Å, all at 5.22 Å, half at 5.60 Å, none at 5.62 Å and all at 6.48 Å)", "energy_meV_per_magnetic_atom": -0.8}, {"order": "spins opposed in half of the Co–Co pairs at 4.56 Å, none at 5.22 Å, half at 5.60 Å, none at 5.62 Å and all at 6.48 Å", "energy_meV_per_magnetic_atom": -0.4}, {"order": "spins opposed in half of the Co–Co pairs at 4.56 Å, all at 5.22 Å, half at 5.60 Å, all at 5.62 Å and all at 6.48 Å", "energy_meV_per_magnetic_atom": -0.4}, {"order": "spins opposed in half of the Co–Co pairs at 4.56 Å, all at 5.22 Å, half at 5.60 Å, none at 5.62 Å and none at 6.48 Å", "energy_meV_per_magnetic_atom": -0.3}, {"order": "parallel spins", "energy_meV_per_magnetic_atom": 0}, {"order": "spins opposed in all of the Co–Co pairs at 4.56 Å, none at 5.22 Å, none at 5.60 Å, all at 5.62 Å and none at 6.48 Å", "energy_meV_per_magnetic_atom": 0.3}]}, "structure": {"cell": {"a": 6.484, "b": 5.616, "c": 5.215}, "sites": [["Zn", "2a", 0, 0.1677, 0], ["Zn", "4b", 0.2501, 0.3337, 0.4998], ["Co", "2a", 0, 0.8337, 0.4998], ["O", "2a", 0, 0.169, 0.3793], ["O", "2a", 0, 0.834, 0.8829], ["O", "4b", 0.2513, 0.6658, 0.379]], "relaxed_in": "r²SCAN+U (U = 2.3 eV on Co)", "starting_structure": "a calculated one from the Alexandria database"}, "ground_state": {"method": "r²SCAN+U", "program": "dft", "energy_above_hull_meV_per_atom": 5}, "notes_on_the_results": {"notes": ["By their coarse meshes of k-points, the list's energies can be several meV off.", "Spins are opposed in half of the Co–Co pairs at 4.56 Å and in all at 5.22 Å. The spins form alternating (101) layers, 4.1 Å apart.", "This is the lowest state found from 11 collinear starts. The list's distances and energies, per Co, are from rougher runs with fewer k-points, on the structure relaxed from parallel spins. With the full k-points, and relaxed only where that promised a gain, this state lies 0.8 meV per Co below parallel spins. Relaxing this order promised next to no gain, so its structure is the one to which the parallel start relaxed. The list leaves out further states, from −0.1 up.", "The electrons with a U may settle in several states, and this is the lowest that a search found in this cell."]}}